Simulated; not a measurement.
{"formula": "ThOTe", "space_group": "P4/nmm", "property": "relaxed structure and ground state", "method": {"name": "r²SCAN", "program": "dft", "spin_orbit_shift_from": {"band gap": "r²SCAN+SOC", "formation energy": "r²SCAN+SOC"}, "in_general": "The crystal is relaxed with density functional theory in a plane-wave PAW code, using r²SCAN, a meta-GGA functional, with spin. DFT starts from a learned potential's guess (PET-MAD or PET-OMat) where that lies near the starting structure, and from the starting structure too where the guess goes far. A few collinear magnetic orders are tried wherever a moment survives, and the relaxation keeps the starting symmetry unless such an order lowers it. All this is at 0 K, for perfectly ordered crystals, without zero-point energy, spin–orbit coupling, a Hubbard U or long-range dispersion forces."}, "notes": ["Thorium has no stable isotope, so this crystal is radioactive."], "values": {"volume_Å3_per_atom": 24.4, "density_g_per_cm3": 8.52, "formation_energy_eV_per_atom": -2.898, "cohesive_energy_eV_per_atom": 6.58, "band_gap_eV": 1.1, "least_direct_gap_eV": 1.1, "formation_energy_with_spin_orbit_eV_per_atom": -2.896, "band_gap_with_spin_orbit_eV": 0.79, "magnetic_order": "none"}, "structure": {"origin_choice": 2, "cell": {"a": 4.041, "c": 8.969}, "sites": [["Th", "2c", 0.25, 0.25, 0.1466], ["O", "2a", 0.75, 0.25, 0], ["Te", "2c", 0.25, 0.25, 0.6724]], "relaxed_in": "r²SCAN", "starting_structure": "a measured one from the Crystallography Open Database", "before_relaxation": {"space_group": "P4/nmm", "origin_choice": 2, "cell": {"a": 4.128, "c": 7.558}, "sites": [["Th", "2c", 0.25, 0.25, 0.1708], ["O", "2a", 0.75, 0.25, 0], ["Te", "2c", 0.25, 0.25, 0.6348]]}}, "measured": ["Measured at an unlisted temperature: a = 4.128 Å and c = 7.558 Å (Beck and Dausch, Zeitschrift für anorganische und allgemeine Chemie 571, 162, 1989; COD 1539644). The relaxed volume is 13.7% larger. In the measured cell, the relaxed fractional coordinates put every atom within 0.29 Å of its measured place."], "notes_on_the_results": {"notes": ["Relaxed ThOTe: space group P4/nmm, 6 atoms in the primitive cell, 24.40 Å³ per atom, 8.52 g/cm³", "Neighbours: Th has 4 O at 2.41 Å and 4 Te at 3.29 Å [ThO₄Te₄ square antiprism; 1 more Te at 4.25 Å]. O has 4 Th at 2.41 Å. Te has 4 Th at 3.29 Å. The shortest Th–Th distance is 3.88 Å.", "The strongest bonds, judged by their lengths, form layers, and the shortest contact between those is Te–Te at 4.21 Å.", "DFT ends in this structure both from the starting structure and from a learned potential's guess.", "Formation energy: −2.898 eV per atom, from fcc Th (space group Fm-3m), O₂ molecules and trigonal Te (space group P3_121).", "Magnetism: no moments survive from a start with parallel spins.", "Band gap (r²SCAN): 1.10 eV, direct, at Γ.", "Band gap in r²SCAN, with spin–orbit coupling: 0.79 eV, against 1.10 eV without it. With it the gap is direct, or nearly so.", "In r²SCAN the coupling raises the formation energy by 0.002 eV per atom, to −2.896."]}, "run_times": {"this_calculation": ["r²SCAN single point, 3 runs (6 atoms): from 4 s (75 k-points) to 6 s (64 k-points, spin-polarised) on 4 vCPUs (AMD EPYC), summing to 16 s.", "r²SCAN relaxation, 5 runs (6 atoms): from 8 s (128 k-points, 2 steps) to 15 s (294 k-points, 3 steps) on 4 vCPUs, summing to 57 s.", "r²SCAN single point with band energies, 2 runs (6 atoms, 64 k-points): 4 s (bands at 3 k-points) and 8 s (bands at 63 k-points) on 4 vCPUs (AMD EPYC 9R45).", "r²SCAN+SOC single point with band energies, 2 runs (6 atoms, 75 k-points): 8 s (bands at 10 k-points) and 12 s (with a search for the band edges over many further k-points) on 4 vCPUs.", "Together these used 7.0 vCPU-minutes."]}}